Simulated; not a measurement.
{"formula": "LaRhCuSn2", "space_group": "P4/nmm", "property": "orbital make-up of the electronic states", "method": {"name": "r²SCAN, with Löwdin's projections of the states", "program": "our DFT code", "known_error": "In our tests on 61 crystals, our DFT code and VASP agreed within 0.05 eV on a centre and 1 point on a share nine times in ten, but another choice of orbitals often changes a share by 10 to 60% of itself, and typically moves a centre by 0.1 eV, or by 0.3 for an early metal's d and 0.7 for a metal's p."}, "notes": ["Our DFT code projects the states on free atoms' orbitals, made orthogonal by Löwdin's method, and our own script averages over energy, so counts and shares are approximate.", "A shell's centre is the mean energy of the middle 80% of its filled states, over all its element's atoms, and its marks are the means around their 10% and 90% points. Its count includes its share of the bonds, so a formally empty shell has one too.", "Energies are from the Fermi level, and states are counted down to −12 eV, or −17 for La 5d, Sn 5s and Sn 5p. A shell may have gaps between its marks, so its centre is a mean and needn't be a level. Weight in a distant band can pull a mark far out, and the centre too.", "Densities of states are of both spins, and are converged to about 5%, except beside narrow peaks and in dips. Those at the Fermi level are averaged over about 0.1 eV, so beside a steep edge they take in its tail.", "The rest of the states lies in shells that aren't named, such as most elements' outer s, or in no orbital, as between the atoms. Most metals' empty p shells aren't projected on, so their neighbours' counts and shares take in part of that weight.", "The d shell of La is wide enough to take in part of the neighbours' states, so its weight in the filled states and at the Fermi level can be too high.", "The f shell of La is empty in the free atom, so its count is mixed in from other states, and its weight in the filled states and at the Fermi level depends much on the projection.", "These states are calculated without spin–orbit coupling, which would split Sn 5p."], "values": {"filled_shells": {"La 5d": {"electrons_per_atom": 2.1, "centre_eV": -2.4, "lower_mark_eV": -6.9, "upper_mark_eV": -0.3}, "La 4f": {"electrons_per_atom": 0.2, "centre_eV": -1.76, "lower_mark_eV": -4.6, "upper_mark_eV": -0.2}, "Rh 4d": {"electrons_per_atom": 8.4, "centre_eV": -2.54, "lower_mark_eV": -4.1, "upper_mark_eV": -1.3}, "Cu 3d": {"electrons_per_atom": 9.7, "centre_eV": -3.51, "lower_mark_eV": -4.2, "upper_mark_eV": -2.6}, "Sn 5s": {"electrons_per_atom": 1.4, "centre_eV": -7.76, "lower_mark_eV": -9.8, "upper_mark_eV": -2.8}, "Sn 5p": {"electrons_per_atom": 2.8, "centre_eV": -3.08, "lower_mark_eV": -6.0, "upper_mark_eV": -0.8}}, "states_at_the_fermi_level_per_eV_per_atom": 0.47, "mean_states_per_eV_per_atom_in_ranges_from_the_fermi_level": {"−1.5 to 0 eV": 0.5, "−0.3 to 0 eV": 0.48, "0 to 0.3 eV": 0.53, "0 to 1.5 eV": 0.47}, "shares_at_the_fermi_level_percent": {"La 5d": 32, "Sn 5p": 26, "Rh 4d": 24, "La 4f": 4, "Cu 3d": 4, "Sn 5s": 3, "the rest": 7}, "states_at_the_fermi_level_per_eV_per_atom_of_its_element": {"La 5d": 0.75, "La 4f": 0.093, "Rh 4d": 0.56, "Cu 3d": 0.084, "Sn 5s": 0.039, "Sn 5p": 0.31}}, "structure": {"origin_choice": 2, "cell": {"a": 4.469, "c": 10.784}, "sites": [["La", "2c", 0.25, 0.25, 0.2423], ["Rh", "2a", 0.75, 0.25, 0], ["Cu", "2c", 0.25, 0.25, 0.6333], ["Sn", "2b", 0.75, 0.25, 0.5], ["Sn", "2c", 0.25, 0.25, 0.87]], "relaxed_in": "r²SCAN", "starting_structure": "a calculated one from the Open Quantum Materials Database"}, "ground_state": {"method": "r²SCAN", "program": "our DFT code", "energy_above_hull_meV_per_atom": 30, "magnetic_order": "none"}, "notes_on_the_results": {"notes": ["Within 1.5 eV of the Fermi level the density of states, per eV and atom and averaged over about 0.1 eV, is highest (0.87) at the lower end of that range. Within 1.5 eV of the Fermi level it is lowest (0.22) at +1.15 eV."]}, "run_times": {"this_property": ["Our DFT code, r²SCAN single point with density of states (10 atoms, 256 k-points, 1,350-point k-mesh for the density of states): 40 s on 16 vCPUs (Intel Xeon)."]}}